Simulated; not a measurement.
{"formula": "Ca2CrNb2O8", "space_group": "P-1", "property": "altermagnetism and spin splitting", "method": {"name": "r²SCAN+U (U = 1 eV on Cr)", "program": "dft", "known_error": "Its classing of a given order agreed with a second analysis for all 137 antiferromagnets in our tests, so it is as sure as the calculated order and structure."}, "notes": ["The remaining notes are on the crystal's structure and ground state.", "In our tests on oxides, the gap in r²SCAN with a U missed measured ones by 0.5 eV on average, and was about as often too wide as too narrow.", "r²SCAN+U can choose the wrong magnetic order, or give one to a crystal that really has none."], "caution": "The crystal's structure or ground state is in some doubt; see the notes after the results.", "values": {"is_altermagnet": false, "largest_spin_moment_within_a_sphere_μB": 3.03}, "structure": {"cell": {"a": 5.374, "b": 6.507, "c": 9.759, "alpha": 105.47, "beta": 90.71, "gamma": 92.32}, "sites": [["Ca", "2i", 0.2471, 0.0404, 0.4158], ["Ca", "2i", 0.2539, 0.6166, 0.5833], ["Cr", "2i", 0.2623, 0.8464, 0.9928], ["Nb", "2i", 0.2428, 0.493, 0.2309], ["Nb", "2i", 0.2477, 0.2174, 0.7718], ["O", "2i", 0.0096, 0.3569, 0.6288], ["O", "2i", 0.0394, 0.2708, 0.1286], ["O", "2i", 0.0945, 0.735, 0.1479], ["O", "2i", 0.1605, 0.9583, 0.6317], ["O", "2i", 0.3336, 0.3553, 0.3721], ["O", "2i", 0.4088, 0.0708, 0.8898], ["O", "2i", 0.4286, 0.5086, 0.8564], ["O", "2i", 0.4938, 0.7606, 0.3717]], "relaxed_in": "r²SCAN+U (U = 1 eV on Cr)", "starting_structure": "a calculated one from the Materials Project"}, "ground_state": {"method": "r²SCAN+U", "program": "dft", "energy_above_hull_meV_per_atom": 122, "magnetic_order": "antiferromagnetic"}, "notes_on_the_results": {"notes": ["In the calculated order, spins are opposed in all of the Cr–Cr pairs at 3.16 Å and in all at 3.50 Å. The real crystal's pattern can be another.", "It isn't an altermagnet, since an inversion takes one spin's atoms to the other's, which makes the two spins' bands the same at every k-point. None of the orders that were searched is one.", "The remaining notes are on the crystal's structure and ground state.", "The lowest calculated mixture of competing phases rests on the fitted energy of Cr, with which that metal's compounds are usually off by 0.1 eV for each of its atoms, and seldom by over 0.3. Alloys and other metal-rich compounds of Cr are left out in r²SCAN+U, and one of them might lower the mixture."]}}